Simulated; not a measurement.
{"material": "amorphous Si₆₆Zr₂₂Ba₁₂ oxynitride with 66% N", "nominal_atomic_percent": {"Ba": 4.97, "N": 38.65, "O": 19.91, "Si": 27.35, "Zr": 9.12}, "how_its_cells_were_made": "The learned potential PET-MAD-S 1.6 cooled 6 melts of about 99 atoms (starting temperature 3700 to 4400 K) at 81 to 96 K/ps, with its pressure corrected to DFT's, to 45% of their starting temperature, and then to 300 K in a few ps. VASP, in r²SCAN+rVV10 without spin, then relaxed each glass's atoms and volume at 0 K. Springs kept the hot anions from pairing. So fast a quench leaves more disorder than a real glass has, and the composition may really crystallise or unmix.", "cell": "Number 1 of 6. One cell's values scatter about the glass's.", "atoms_in_the_cell": {"Ba": 5, "N": 38, "O": 20, "Si": 27, "Zr": 9}, "structure": {"method": "A learned potential's quench, last relaxed in r²SCAN+rVV10 by our DFT code.", "cubic_cell_side_angstrom": 10.868, "positions_angstrom": {"Ba": [[0.04, 4.58, 9.63], [7.17, 3.48, 0.12], [7.51, 0.11, 3.32], [5.2, 3.02, 4.07], [8.33, 3.97, 6.54]], "N": [[1.73, 9.07, 8.64], [7.9, 0.3, 7.86], [7.35, 6.12, 5.06], [3.81, 0.25, 4.74], [1.96, 0.21, 6.72], [3.78, 10.33, 10.77], [2.55, 8.61, 5.58], [0.03, 4.23, 3.82], [0.92, 10.72, 3.46], [9.29, 9.05, 4.07], [9.85, 1.77, 3.27], [2.22, 7.82, 0.15], [0.72, 6.78, 5.06], [3.64, 6.58, 9.11], [1.59, 2.6, 2.1], [10.56, 8.57, 6.79], [1.08, 6.56, 8.25], [9.38, 6.57, 3.27], [0.36, 8.53, 2.26], [3.87, 4.14, 8.64], [5.72, 6.13, 7.52], [5.17, 7.98, 0.61], [1.34, 6.2, 2.42], [8.6, 8.69, 1.14], [6.99, 8.44, 6.38], [2.72, 4.56, 0.5], [6.37, 0.75, 0.25], [6.64, 9.11, 9.13], [3.06, 9.4, 2.3], [10.48, 6.69, 0.27], [5.33, 5.39, 0.0], [2.88, 4.46, 3.65], [9.21, 0.85, 10.81], [5.97, 2.49, 7.79], [4.76, 0.95, 2.33], [1.5, 2.13, 4.83], [6.68, 5.88, 2.27], [10.85, 0.03, 8.48]], "O": [[10.71, 2.31, 7.39], [9.69, 3.44, 1.34], [3.23, 5.6, 6.35], [1.1, 10.71, 0.72], [3.67, 2.45, 6.35], [4.06, 9.26, 7.53], [7.93, 6.74, 10.07], [7.16, 1.73, 5.45], [1.27, 2.21, 10.46], [5.86, 10.7, 6.73], [9.69, 8.69, 9.48], [4.9, 7.25, 5.14], [8.77, 3.37, 9.02], [3.81, 2.12, 0.24], [9.67, 6.11, 6.73], [8.21, 4.07, 3.52], [5.39, 9.49, 3.62], [3.45, 1.42, 8.66], [10.48, 0.35, 5.62], [3.99, 6.32, 2.33]], "Si": [[2.74, 5.26, 2.13], [10.79, 9.21, 8.4], [4.74, 0.76, 0.65], [7.8, 5.73, 3.43], [0.11, 5.93, 3.66], [1.58, 3.36, 3.63], [4.31, 2.59, 7.93], [0.2, 1.12, 4.26], [0.38, 0.83, 7.04], [3.68, 8.8, 0.72], [9.63, 3.44, 2.98], [3.88, 5.06, 10.12], [6.2, 6.86, 6.08], [6.95, 9.71, 7.62], [1.42, 9.88, 2.11], [9.17, 7.61, 10.7], [4.16, 10.53, 3.16], [2.79, 1.26, 5.62], [4.1, 5.6, 7.72], [5.4, 6.44, 1.4], [6.69, 1.27, 6.94], [2.53, 9.44, 7.11], [9.5, 8.27, 2.55], [0.9, 7.29, 1.14], [2.41, 2.85, 0.67], [0.25, 6.87, 6.84], [2.14, 7.45, 9.25]], "Zr": [[2.94, 6.63, 4.72], [2.25, 0.3, 9.71], [9.29, 1.47, 8.88], [10.68, 1.5, 1.2], [7.65, 10.24, 10.62], [6.01, 7.21, 9.54], [0.55, 9.16, 4.82], [8.78, 7.66, 5.5], [4.77, 9.35, 5.56]]}}, "density": {"method": "The volume that VASP's r²SCAN+rVV10 gave after the learned potential's quench.", "known_error": "It was 4% from the measured density (root mean square) in 45 oxide glasses and dense films.", "g_per_cm3": 4.03}, "thermal_conductivity": {"method": "Calculated by the harmonic theory of Allen and Feldman, in r²SCAN+rVV10 without spin, by our plane-wave PAW DFT code. That relaxed the cell's atoms again at its volume, to 0.003 eV/Å, and found its force constants by perturbation theory, at 500 eV and Γ. They were interpolated to 4×4×4 wavevectors, with the long-ranged forces of the Born charges. A mode's diffusivity sums its couplings to the others by the heat flux, and we gave that sum's delta function a Gaussian's standard deviation of 1.5 meV, which is four spacings of the lower half of the modes. The modes have Bose–Einstein statistics, and the structure is frozen at every temperature. Anharmonicity, the long free paths of sound waves, any electrons' heat and a film's interfaces are left out.", "known_error": "It usually reads low, and it failed its check on films. For about 55 bulk oxide glasses at room temperature, it gave a median 0.8 of the measured value, and 0.65 to 1.1 for eight in ten. About a quarter of those were measured as diffusivities, which we multiplied by our own heat capacities. For 19 oxide and nitride films the median was 0.8 too, but that range was 0.5 to 1.6, and it predicted the changes between one laboratory's films no better than assuming none. In–Zn and In–Ga–Zn oxides read 0.45 to 0.75, and no oxide of Hf or Zr could be checked. Other temperatures are nearly unchecked, and the cold values can be much lower still, as Si₃N₄'s was at 100 K.", "at_300_k_w_per_m_k": 0.777, "along_x_y_and_z_at_300_k_w_per_m_k": [0.724, 0.745, 0.862], "by_temperature_w_per_m_k": {"100 K": 0.34, "150 K": 0.495, "200 K": 0.616, "250 K": 0.707, "300 K": 0.777, "400 K": 0.872, "500 K": 0.93, "600 K": 0.967}}, "dielectric_response": {"method": "Perturbation theory in r²SCAN+rVV10 by our DFT code, on a shifted 2×2×2 mesh, with the ions' part from the harmonic modes at Γ. One soft mode can dominate that part in a cell.", "known_error": "These weren't themselves checked against measurements. In 356 oxide cells both constants were a median 2% above those of a method in VASP, whose static constant erred by about 25% against measured oxides. That one was 1.6 to 1.8 times too high for five of nine films with much La or Zr, and only 0.4 to 0.6 of the four highest measured constants, those of Nb₂O₅, SrTa₂O₆, LaLuO₃ and a bismuth borate.", "electronic_dielectric_constant": 4.29, "static_dielectric_constant": 14.8, "mean_born_charges_e": {"Ba": 2.86, "N": -2.59, "O": -2.2, "Si": 3.23, "Zr": 4.55}}, "run_times": ["r²SCAN+rVV10 relaxation, perturbation theory with a field and Allen–Feldman sums in our DFT code (99 atoms): 425 s on 16 vCPUs (AMD EPYC)."]}